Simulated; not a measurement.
{"formula": "Cs6Au3BrCl2", "space_group": "C2/m", "property": "relaxed structure and formation energy", "method": {"name": "r²SCAN+rVV10", "program": "our DFT code"}, "notes": ["A learned potential took the relaxation's first steps, and DFT finished it. No distortion of lower symmetry was looked for, except any that an order of spins or orbitals brings, so the crystal may be unstable against one.", "The values with spin–orbit coupling rest on a further run, with no atom moved. All the others leave it out. In our tests on six compounds, our DFT code and VASP differed by 0.01 eV per atom on average in the coupling's effect on the formation energy.", "The hull is built from a list of measured and predicted phases of these elements, in the same method. Most of those were relaxed by a learned potential and then loosely by DFT, which in a few left the potential's cell as it was.", "In our tests the cohesive energies of 22 transition metals missed by 0.4 eV per atom on average, and a compound carries its elements' errors in proportion.", "A label such as Cs1 counts that element's sites, in the structure's order.", "The formation energy is relative to bcc Cs, fcc Au, solid Br₂ and Cl₂ molecules.", "Our list of phases has no other structure of this formula, so none was compared.", "In our tests on compounds of Rh, Ir, Pd, Pt or Au with oxygen or a halogen, the gap in r²SCAN+rVV10 was typically 30 to 50% narrower than HSE06's, which may itself be too wide."], "structure": {"cell": {"a": 21.922, "b": 4.981, "c": 10.079, "beta": 104.25}, "sites": [["Cs", "4i", 0.1681, 0, 0.592], ["Cs", "4i", 0.169, 0, 0.0761], ["Cs", "4i", 0.4957, 0, 0.2462], ["Au", "2a", 0, 0, 0], ["Au", "4i", 0.3357, 0, 0.669], ["Br", "2c", 0, 0, 0.5], ["Cl", "4i", 0.332, 0, 0.1657]], "relaxed_in": "r²SCAN+rVV10", "before_relaxation": {"source": "a calculated one from the Alexandria database", "space_group": "C2/m", "cell": {"a": 22.565, "b": 5.137, "c": 10.378, "beta": 103.97}, "sites": [["Cs", "4i", 0.167, 0, 0.5932], ["Cs", "4i", 0.1697, 0, 0.0745], ["Cs", "4i", 0.496, 0, 0.2486], ["Au", "2a", 0, 0, 0], ["Au", "4i", 0.3344, 0, 0.6686], ["Br", "2c", 0, 0, 0.5], ["Cl", "4i", 0.3323, 0, 0.1654]]}}, "values": {"formation_energy_eV_per_atom": -1.206, "energy_above_hull_meV_per_atom": 78, "cohesive_energy_eV_per_atom": 2.89, "band_gap_eV": 3.15, "gap_is_direct": false, "least_direct_gap_eV": 3.28, "density_g_per_cm3": 4.79, "volume_Å3_per_atom": 44.44, "magnetic_order": "none", "formation_energy_with_spin_orbit_eV_per_atom": -1.173, "band_gap_with_spin_orbit_eV": 3.11, "least_direct_gap_with_spin_orbit_eV": 3.24, "dimensions_of_bonding": 3, "is_polar": false, "nearest_neighbours_Å": {"Cs–Cl": 3.46, "Cs–Au": 3.53, "Cs–Br": 3.55}, "neighbours": {"Cs1": "2 Cl at 3.49 Å, 3 Au (1 at 3.56 and 2 at 3.61 Å) and 1 Br at 3.57 Å", "Cs2": "3 Cl (1 at 3.46 and 2 at 3.48 Å) and 3 Au (1 at 3.59 and 2 at 3.60 Å)", "Cs3": "1 Cl at 3.48 Å, 3 Au (2 at 3.53 and 1 at 3.58 Å) and 2 Br at 3.55 Å", "Au1": "6 Cs (4 at 3.53 and 2 at 3.59 Å) [octahedron, angles 87 to 93°]", "Au2": "6 Cs at 3.56 to 3.61 Å [octahedron]", "Br": "6 Cs (4 at 3.55 and 2 at 3.57 Å) [BrCs₆ octahedron]", "Cl": "6 Cs (1 at 3.46, 3 at 3.48 and 2 at 3.49 Å) [ClCs₆ octahedron]"}, "lowest_mixture_of_other_formulas": [{"formula": "CsAu", "space_group": "Cmcm", "share_of_atoms": 0.5, "formation_energy_eV_per_atom": -0.321, "structure_is_from": "Alexandria"}, {"formula": "CsCl", "space_group": "Pm-3m", "share_of_atoms": 0.333, "formation_energy_eV_per_atom": -2.341, "structure_is_from": "the Materials Project"}, {"formula": "CsBr", "space_group": "Pm-3m", "share_of_atoms": 0.167, "formation_energy_eV_per_atom": -2.06, "structure_is_from": "the Materials Project"}], "energy_above_that_mixture_meV_per_atom": 78}, "notes_on_the_results": {"notes": ["The CsAu in the mixture lies 4 meV per atom below a measured form, which is in space group Pm-3m (COD 1517937).", "No moments survive from a start with parallel spins.", "The band gap is indirect, from a point near k = (0.02, 0.41, −0.49) to the zone-boundary point k = (1, 0, −0.5). The least direct gap lies at the zone-boundary point k = (1, 0, −0.5). Here k is in the reciprocal axes of the conventional cell."], "on_the_method": {"known_error": "On compounds with a large volume per atom in our tests, it missed measured formation enthalpies by 0.06 eV per atom and volumes by 1.7% on average. Its competing phases and elements may have used any of our builds. Put on one zero, their energies agreed within 0.13 meV per atom in nine of ten, but about one magnetic run in fifty ended in another state."}}, "run_times": {"relaxation_and_ground_state": ["The learned potential PET-MAD, first guess at the structure, which DFT may not use (12 atoms): 13 s on 4 vCPUs (Intel Xeon).", "Our DFT code, r²SCAN+rVV10 single point, 2 runs (12 atoms): 6 s (15 k-points) and 13 s (20 k-points, spin-polarised) on 4 vCPUs (AMD EPYC).", "Our DFT code, r²SCAN+rVV10 relaxation, 2 runs (12 atoms): 11 s (20 k-points, 6 steps) and 22 s (80 k-points, 2 steps) on 16 vCPUs (Intel Xeon).", "Our DFT code, r²SCAN+rVV10 single point with band energies, 3 runs (12 atoms, 24 k-points): from 8 s (bands at 15 k-points) to 14 s (bands at 63 k-points) on 16 vCPUs (Intel Xeon), summing to 34 s.", "Our DFT code, r²SCAN+rVV10+SOC single point with band energies (12 atoms, 15 k-points, bands at 10 k-points): 20 s on 16 vCPUs (Intel Xeon).", "Together these used 25 vCPU-minutes."]}}